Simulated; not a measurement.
{"property": "capture of carriers at a defect's level", "host": "zinc-blende ZnS", "formula": "ZnS", "space_group": "F-43m", "defect": "Au on a site of Zn", "symbol": "Au_Zn", "level": "(0/-1)", "series": ["Capture at the levels of Au_Zn in zinc-blende ZnS", "Capture at the (0/-1) level of Au_Zn in zinc-blende ZnS, alone and with a neighbouring defect", "Capture at the (0/-1) level of defects on a site of Zn in zinc-blende ZnS", "Capture at the (0/-1) level of Au on a cation's site, in several hosts"], "method": "Every value is calculated by DFT, and not measured, in our plane-wave PAW DFT code. Each is under its method's name: the screened hybrid HSE06; DD-r²SCAN, which is r²SCAN with a share of 1/ε∞ = 0.184 of unscreened exact exchange; the middle-range hybrid HISS; or plain r²SCAN, whose gap is too narrow. The cell has 216 sites, on r²SCAN's lattice, with one mean-value k-point and smooth cutoffs centred on 330 eV (HSE06 and HISS) and 420 eV (DD-r²SCAN and r²SCAN). Each charge's start came from a search of many sites, shapes and spins in r²SCAN and HSE06. HSE06 relaxed those starts. To find two states that a downhill path joins, one charge's structure is then given the other charge and relaxed. Each method relaxed both states at those spins, and followed each along the line through the minima, with closed shells kept unpolarised. Lower electronic states were searched for at both minima's structures, and not at the other points. The points take a looser SCF tolerance than the default, which moved a test's energy by under 0.2 meV. Where the carrier leaves its orbital on the defect, the difference of the two curves is extended as a straight line. Levels have Kumagai and Oba's correction (Phys. Rev. B 89, 195205), and count from that method's own band edges. The ions beyond the cell are added, as a second vibration that a point charge displaces, to the relaxation energies, Huang–Rhys factors, light, barriers and cross-sections. Cross-sections follow Alkauskas, Yan and Van de Walle (Phys. Rev. B 90, 075202), on each method's anharmonic curves. All take HSE06's electron–phonon coupling with the bands within 26 meV of the edge, uncorrected for the cell's charge, and a point charge's Sommerfeld factor at HSE06's harmonic mean mass. That analysis is by our own code. There is no spin–orbit coupling, dispersion term, vibrational entropy or narrowing of the gap by vibrations.", "lab_check": {"result": "This kind missed most of the marks that were set before it was compared with measurements. Only its levels passed. The figures are HSE06's, mostly for Si, Ge and GaN, and no gate oxide or silicon nitride was checked.", "levels": "Passed in HSE06 and DD-r²SCAN, and missed in the other two. 55 of 57 were found, and missed by 0.13 eV on average (10% of the gap), and by up to 0.67. DD-r²SCAN's missed by 0.13, HISS's by 0.18 and r²SCAN's by 0.28. Differences within a host missed by 0.14 eV, which is 90% of their mean size, though those over 0.2 eV had the right sign in 93% of pairs. The only three in oxides (Ga₂O₃ and ZnO) were all about 0.4 eV too shallow (34 to 71% of their depth). HSE06's gaps of GaN and AlN are 8% too narrow, and the other hybrids' 5 to 16% too wide. Oxides' gaps may be further off.", "relaxation_energies": "Missed. 20 were too large by 0.17 eV on average (53% of the measured mean), as an offset and not a factor, and the other hybrids' were larger still. In GaN about 0.07 eV of that comes from how the measured ones are defined. Changes within a host were good to 28%, and those over 0.1 eV had the right sign in 96% of pairs. Ten phonon energies were 37% too low, largely as they leave out the ions beyond the cell.", "light": "Missed. All 16 energies were too low, by 0.45 eV on average (17%; DD-r²SCAN's missed by 12% and HISS's by 11%) and by up to 1.3 in ZnO, though changes over 0.2 eV within a host all had the right sign. Ten widths in GaN were within 11% on average, but their order was unreliable.", "cross_sections": "Missed badly. 30 of 44 got a value. The 16 that release under three times their relaxation energy were off by a median factor of 10, and by up to 10⁵. The other 14 were off by a median factor of about 6,000, and by up to 10¹⁰ or more, nearly all too low, as were all 7 at attractive centres.", "barriers": "Missed. The cross-sections' own had a value for only 11, which missed by 0.02 eV on average, or as much as their size. Of the 16 classical barriers on the curves, 8 were under 0.1 eV, and the rest were 0.12 to 2.3 eV. So a high barrier or a small cross-section here doesn't show that the real capture is slow."}, "known_error": "A random sample, of 69 levels of 25 defects, was repeated in HSE06 in a cell about twice as large, at one k-point. In gaps over 2 eV the levels moved by 0.3% of the gap on average, the relaxation energies by 1.5% of their mean and the barriers by 5% of theirs. In narrower gaps those were 1.3%, 7% and 27%, the last mostly in a few cases. Cross-sections typically moved under twofold, but at worst by over 10⁵ (in Ge). By the later, fuller set of those repeats, about one in nine distances between the minima, and one in seven Huang–Rhys factors, moved by 10% or more. Searching 26 crossings in all coordinates changed their barriers by about 20% of their mean, and lowered 5 by over 0.1 eV. In a small cell, VASP's HSE06 repeated 172 sums of the two relaxation energies to 0.3% of their mean in the wider gaps, and to 0.5% in the narrower. In one more it ended in another electronic state, and was 55% higher. A barrier that rests on an extended curve is rough. Searching 47 defects again, with three times the random moves, found a state that was over 0.1 eV lower at 5 of their 154 stable charges (3%), all in oxides.", "definitions": "Q is the mass-weighted distance along the straight line from the higher charge's minimum (x = 0) to the lower's (x = 1). A charge's relaxation energy is its energy at the other's structure above its own minimum. Its phonon energy is from the cell's curvature along Q about that minimum, and its Huang–Rhys factor counts the phonons in its relaxation. A barrier on the curves is the least classical energy at which the two states meet, with the carrier at its band's edge. Tunnelling or a crossing off the line can make a real activation energy far lower, and a repulsive centre's field adds to it. Marcus's is (released − λ)²/4λ, for the mean relaxation energy λ, where the two are within twofold. A capture is inverted if it releases more than the final charge's relaxation energy. Light's energies are vertical ones, between the level and that band's edge. They're given where they lie in the gap and both charges keep the carrier on the defect, and don't show that it glows. A width is at half height, for a Gaussian. It takes one vibration along the line for all those in the cell, and so is narrower than they would give wherever soft and stiff ones both take part. A cross-section is for direct capture by many phonons alone, into one final structure, and is the coefficient over √(3kT/m), with the density-of-states mass. It leaves out capture through excited or hydrogen-like states, other vibrations, Auger capture and light, so a real one can be far larger. The carrier is taken to be in its band, though many oxides trap holes by themselves. A host's atom between the sites, with an empty site beside it, has sometimes just swung aside by about 1 Å, with its bonds whole. A small v is a vacancy.", "band_gap_eV": {"HSE06": 3.38, "DD-r²SCAN": 3.94, "HISS": 3.92, "r²SCAN": 2.71}, "level_above_valence_band_eV": {"HSE06": 1.0, "DD-r²SCAN": 1.23, "HISS": 1.19, "r²SCAN": 0.7}, "distance_between_the_minima_u½Å": {"HSE06": 4.79, "DD-r²SCAN": 5.66, "HISS": 3.83, "r²SCAN": 5.29}, "longest_move_of_an_atom_Å": {"HSE06": 0.27, "DD-r²SCAN": 0.34, "HISS": 0.2, "r²SCAN": 0.32}, "part_of_each_relaxation_energy_from_ions_beyond_the_cell_eV": 0.08, "states": [{"charge": 0, "net_spin_μB": 1, "structure_in_HSE06": "One Au lies on a 4-fold site of Zn, with 4 S at 2.37 to 2.57 Å.", "relaxation_energy_eV": {"HSE06": 0.29, "DD-r²SCAN": 0.3, "HISS": 0.32, "r²SCAN": 0.23}, "phonon_energy_meV": {"HSE06": 9, "DD-r²SCAN": 8, "HISS": 12, "r²SCAN": 7}, "Huang_Rhys_factor": {"HSE06": 25.0, "DD-r²SCAN": 29.0, "HISS": 22.0, "r²SCAN": 22.0}}, {"charge": -1, "net_spin_μB": 0, "structure_in_HSE06": "One Au lies on a 4-fold site of Zn, with 4 S at 2.46 to 2.47 Å.", "relaxation_energy_eV": {"HSE06": 0.32, "DD-r²SCAN": 0.34, "HISS": 0.36, "r²SCAN": 0.26}, "phonon_energy_meV": {"HSE06": 10, "DD-r²SCAN": 9, "HISS": 13, "r²SCAN": 8}, "Huang_Rhys_factor": {"HSE06": 27.0, "DD-r²SCAN": 32.0, "HISS": 23.0, "r²SCAN": 25.0}}], "electron_capture": {"reaction": "Au_Zn(0) + e⁻ → Au_Zn(-1)", "centre": "neutral", "energy_released_eV": {"HSE06": 2.38, "DD-r²SCAN": 2.71, "HISS": 2.73, "r²SCAN": 2.01}, "barrier_rests_on_an_extended_curve_in": "r²SCAN", "barrier_on_the_curves_eV": {"HSE06": "over 2.5", "DD-r²SCAN": "over 2.5", "HISS": "over 2.5", "r²SCAN": "over 2.5"}, "Marcus's_barrier_eV": {"HSE06": "over 2.5", "DD-r²SCAN": "over 2.5", "HISS": "over 2.5", "r²SCAN": "over 2.5"}, "emitted_light_eV": {"HSE06": 2.06, "DD-r²SCAN": 2.37, "HISS": 2.37, "r²SCAN": 1.75}, "its_width_at_0_K_eV": {"HSE06": 0.18, "DD-r²SCAN": 0.18, "HISS": 0.2, "r²SCAN": 0.16}, "absorbed_light_that_frees_the_carrier_eV": {"HSE06": 2.66, "DD-r²SCAN": 3.0, "HISS": 3.05, "r²SCAN": 2.23}, "doubts_on_the_cross_section": "In HSE06 the capture releases over three times its relaxation energy, where one vibration gives far too little, and other routes usually take over. The coupling is that of one of several orbitals of nearly the same energy, so the carrier's own may differ.", "direct_multiphonon_cross_section_at_300_K_cm²": {"HSE06": "under 1e-24", "DD-r²SCAN": "under 1e-24", "HISS": "under 1e-24", "r²SCAN": "under 1e-24"}, "in_HSE06": {"coupling_eV_per_u½Å": 0.014, "coupling_taken_at": "Au_Zn(-1)", "Sommerfeld_factor_at_300_K": 1.0}}, "hole_capture": {"reaction": "Au_Zn(-1) + h⁺ → Au_Zn(0)", "centre": "attractive", "energy_released_eV": {"HSE06": 1.0, "DD-r²SCAN": 1.23, "HISS": 1.19, "r²SCAN": 0.7}, "barrier_rests_on_an_extended_curve_in": "HSE06, DD-r²SCAN, HISS and r²SCAN", "Marcus's_barrier_eV": {"HSE06": 0.4, "DD-r²SCAN": 0.65, "HISS": 0.54, "r²SCAN": 0.22}, "emitted_light_eV": {"HSE06": 0.71, "DD-r²SCAN": 0.93, "HISS": 0.88, "r²SCAN": 0.48}, "its_width_at_0_K_eV": {"HSE06": 0.17, "DD-r²SCAN": 0.16, "HISS": 0.18, "r²SCAN": 0.15}, "absorbed_light_that_frees_the_carrier_eV": {"HSE06": 1.32, "DD-r²SCAN": 1.57, "HISS": 1.55, "r²SCAN": 0.96}, "doubts_on_the_cross_section": "In HSE06 the capture releases over three times its relaxation energy, where one vibration gives far too little, and other routes usually take over. An attractive centre often captures much faster through its hydrogen-like states.", "direct_multiphonon_cross_section_at_300_K_cm²": {"HSE06": 1.2e-19, "DD-r²SCAN": 1.6e-23, "HISS": 7.3e-22, "r²SCAN": 1.1e-16}, "its_range_among_the_hybrids_in_decades": 3.9, "in_HSE06": {"coupling_eV_per_u½Å": 0.0096, "coupling_taken_at": "Au_Zn(0)", "Sommerfeld_factor_at_300_K": 12.0, "coefficient_at_300_K_cm³_per_s": 1.3e-12, "cross_section_cm²": {"150 K": 1.8e-21, "450 K": 2.5e-18}, "its_activation_energy_near_300_K_eV": 0.19}}, "agreement_between_methods": {"the_level_lies": {"in the gap's lower half": "HSE06, DD-r²SCAN, HISS and r²SCAN"}, "the_lower_barrier_on_the_curves_is": {"the hole's": "HSE06, DD-r²SCAN, HISS and r²SCAN"}, "the_electron's_capture_is": {"inverted": "HSE06, DD-r²SCAN, HISS and r²SCAN"}, "the_hole's_capture_is": {"inverted": "HSE06, DD-r²SCAN, HISS and r²SCAN"}, "range_of_λ_among_the_hybrids_as_percent_of_its_mean": 10}, "atoms_in_HSE06": {"orbital_that_takes_the_carrier": "By Löwdin's projections at x = 0.5 and one k-point, which can make like atoms differ, it has 31% on Au1 (mostly d), 22% on S3 (mostly p), 12% on S2 (mostly p) and 12% on S1 (mostly p), and 3% on the half of the atoms that is furthest from the defect.", "bonds_and_near_distances_that_change_most_Å_from_0_to_-1": ["S4–Au1 2.569 → 2.465", "S2–Au1 2.374 → 2.473", "S1–Au1 2.374 → 2.472", "S2–Zn2 2.347 → 2.284", "Zn1–S1 2.347 → 2.284", "Zn3–S3 2.344 → 2.284"], "columns": "atom | place at x = 0, in Å from the defect's middle | move to x = 1, in Å | moments at x = 0 and 1, in μB | Bader charges likewise", "nearest_atoms": ["Au1 | 0.00 0.00 0.00 | -0.27 -0.03 0.03 | 0.35 0.00 | 0.31 0.14", "S1 | 1.09 -1.50 -1.48 | 0.08 0.05 0.08 | 0.11 0.00 | -0.81 -0.89", "S2 | 1.09 1.48 1.50 | 0.08 -0.08 -0.05 | 0.11 0.00 | -0.81 -0.89", "S3 | -1.55 1.36 -1.36 | -0.13 0.04 -0.04 | 0.19 0.00 | -0.79 -0.89", "S4 | -1.59 -1.43 1.43 | -0.09 -0.03 0.03 | 0.04 0.00 | -0.89 -0.89", "Zn1 | 2.40 -2.74 0.02 | 0.04 0.02 -0.01 | 0.01 0.00 | 0.98 0.98", "Zn2 | 2.40 -0.01 2.74 | 0.04 0.01 -0.02 | 0.01 0.00 | 0.98 0.98", "Zn3 | -2.92 2.65 0.04 | -0.04 0.01 -0.03 | 0.01 0.00 | 0.98 0.98", "Zn4 | -0.32 -2.82 -2.76 | 0.08 0.10 0.09 | 0.00 0.00 | 0.98 0.98", "Zn5 | -0.32 2.76 2.82 | 0.08 -0.09 -0.10 | 0.00 0.00 | 0.98 0.98"]}, "curves_in_HSE06": {"columns": "x | Q in u½Å | the cell's energy in eV above its own minimum, of Au_Zn(0) | of Au_Zn(-1). Brackets mark a point that the curve leaves out, as one charge's electrons are changing their state there or before it, and a dash one that wasn't obtained.", "points": ["-3.06 | -14.64 | 2.601 | 3.698", "-2.31 | -11.06 | 1.418 | 2.414", "-1.58 | -7.58 | 0.627 | 1.465", "-0.81 | -3.89 | 0.154 | 0.739", "0.00 | 0.00 | 0.000 | 0.237", "0.25 | 1.20 | 0.013 | 0.136", "0.50 | 2.39 | 0.052 | 0.061", "0.75 | 3.59 | 0.116 | 0.016", "1.00 | 4.79 | 0.202 | 0.000", "1.75 | 8.38 | (0.531) | 0.149", "2.50 | 11.95 | – | 0.607", "3.26 | 15.61 | – | 1.397", "4.08 | 19.53 | – | 2.594"]}, "host_crystal": {"primitive_cell_Å": ["2.6951 -2.6951 0.0000", "-2.6951 0.0000 -2.6951", "2.6951 2.6951 0.0000"], "supercell_matrix": [[-3, 0, 3], [-3, 0, -3], [-3, -6, -3]], "nearest_image_Å": 16.2, "means_over_directions_in_r²SCAN": {"optical_permittivity": 5.43, "static_permittivity": 8.53, "mean_longitudinal_optical_phonon_meV": 42}, "masses_of_one_band_and_valley_in_HSE06": {"electron": {"density_of_states": 0.2, "harmonic_mean": 0.2}, "hole": {"density_of_states": 1.0, "harmonic_mean": 0.39}}}, "run_times": ["HSE06 relaxation and search for lower electronic states in our DFT code, 3 runs (216 atoms): 25 to 58 s each on one H100.", "HSE06 in our DFT code: both charges' relaxations, the points of both curves, and the searches for lower electronic states (216 atoms): 453 s on one H100.", "HSE06 relaxation of the perfect supercell, and band edges in the primitive cell, in our DFT code (216 atoms): 12 s on one H100.", "HSE06 electron–phonon couplings with the band edges in our DFT code (216 atoms): 199 s on one H100.", "DD-r²SCAN in our DFT code: both charges' relaxations, the points of both curves, and the searches for lower electronic states (216 atoms): 769 s on one H100.", "DD-r²SCAN relaxation of the perfect supercell, and band edges in the primitive cell, in our DFT code (216 atoms): 18 s on one H100.", "HISS in our DFT code: both charges' relaxations, the points of both curves, and the searches for lower electronic states (216 atoms): 379 s on one H100.", "HISS relaxation of the perfect supercell, and band edges in the primitive cell, in our DFT code (216 atoms): 26 s on one H100.", "r²SCAN in our DFT code: both charges' relaxations, the points of both curves, and the searches for lower electronic states (216 atoms): 2,591 s on 32 vCPUs (Intel Xeon 6975P-C).", "r²SCAN relaxation of the perfect supercell, and band edges in the primitive cell, in our DFT code (216 atoms): 52 s on 32 vCPUs (AMD EPYC 9755)."]}